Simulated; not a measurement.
{"formula": "CaIn3", "space_group": "I4/mmm", "property": "optical response and colour of a metal", "method": {"name": "r²SCAN", "program": "dft", "known_error": "In our tests on 21 metals, its reflectance near 633 nm missed the measured one by 4 percentage points in the median, but by 19 to 28 in copper, TiN and AuAl₂, and in an earlier test by 38 in VN."}, "notes": ["The spectrum is that of independent particles, without local fields or spin–orbit coupling. The free electrons' damping isn't calculated, but taken as 0.1 eV. The transitions between bands are smeared by 0.1 eV, and their lifetimes, which would smooth peaks and dips, are left out.", "A reflectance is a flat surface's at normal incidence, and the colour is that of its mirror reflection in daylight. They and ε are means over polarisations. The film is free-standing and has that mean ε, and the sunlight is AM1.5G. The sphere is far smaller than the wavelength, and a value for a range is a mean over photon energy.", "The lowest plasmon is taken as the first energy at which ε₁ rises through zero with an ε₂ under 2, or under 5 if that zero is sharp. The strongest peak of energy loss can lie far higher. Over 8 eV ε₁ often grazes zero, so the plasmon can be many eV wide, and another zero could have counted. Its energy hasn't been tested against measurement."], "values": {"unscreened_plasma_energy_of_free_electrons_eV": 7.0, "least_unscreened_plasma_energy_over_polarisations_eV": 6.62, "polarisation_of_plasmon_and_onset": "along c", "lowest_plasmon_eV": 11.26, "interband_onset_eV": null, "reflectance_percent": {"450 nm": 73, "550 nm": 77, "633 nm": 79, "650 nm": 80}, "permittivity_at_633_nm": {"ε1": -22, "ε2": 17}, "interband_ε2": {"0.5 eV": 61, "0.75 eV": 49, "1 eV": 43, "1.25 eV": 44, "1.5 eV": 33, "2 eV": 16, "3 eV": 7.6, "5 eV": 3.0}, "plasmonic_quality_−ε1/ε2_at_633_nm": 1.3, "colour_CIELAB": {"L*": 90, "a*": -1, "b*": 3, "C*": 3}, "sunlight_absorbed_by_an_opaque_piece_percent": 21, "daylight_through_a_10_nm_film_percent": 21, "width_of_hyperbolic_range_eV": 0.0, "absorption_of_a_small_sphere_in_water_um2_per_um3": {"400 to 700 nm": 12, "700 to 1350 nm": 2.3}, "mean_interband_ε2_from_800_to_2500_nm": 45}, "structure": {"cell": {"a": 4.624, "c": 9.817}, "sites": [["Ca", "2a", 0, 0, 0], ["In", "2b", 0, 0, 0.5], ["In", "4d", 0, 0.5, 0.25]], "relaxed_in": "r²SCAN", "starting_structure": "a calculated one from the Alexandria database"}, "ground_state": {"method": "r²SCAN", "program": "dft", "energy_above_hull_meV_per_atom": 82, "magnetic_order": "none"}, "notes_on_the_results": {"notes": ["The free electrons' plasma energy is 7.00 eV (6.6 across c and 7.7 along c). The plasmon is given for light polarised along c, where the crystal conducts best. With the transitions between bands, the lowest plasmon lies at 11.26 eV, where that polarisation's ε₁ rises through zero and ε₂, with the free electrons' part, is 0.15.", "For light polarised along c, the ε₂ of the transitions between bands is already over 1 at 0.3 eV, the lowest energy that is looked at, so no onset is given. A clear window, in which it stays under 1 just above the plasmon, is looked for only where the plasmon lies under 5 eV.", "At 633 nm, depending on the polarisation, it reflects 76% across c and 84% along c, a contrast of 7 points by the unrounded values.", "The absorption of a small sphere of it in water has no strong, clear peak between 0.5 and 5 eV, but rises to 172 μm² per μm³ by 5 eV. The sphere's plasmon needs ε₁ near −3.5 and a small ε₂.", "The remaining notes are on the crystal's structure and ground state.", "Another structure of this formula, one built by analogy with a form of EuIn₃, in space group Pm-3m, lies 52 meV per atom below the crystal."]}, "run_times": {"this_property": ["r²SCAN single point with independent-particle optics (4 atoms, 600 k-points, 61 bands, k·p interpolation between the k-points): 23 s on 4 vCPUs (AMD EPYC)."]}}